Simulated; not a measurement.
{"formula": "C9H10N2S2", "space_group": "P-1", "property": "relaxed structure and formation energy", "method": {"name": "r²SCAN+rVV10", "program": "dft", "known_error": "On molecular and organic crystals with hydrogen in our tests, none with a Hubbard U, it put 14 formation energies 0.1 eV per atom below their measured enthalpies, and made volumes 5% too small, on average. Its competing phases and elements may have used any of our builds. Put on one zero, their energies agreed within 0.13 meV per atom in nine of ten, but about one magnetic run in fifty ended in another state."}, "notes": ["The hull is built from a list of measured and predicted phases of these elements, in the same method. Most of those were relaxed by a learned potential and then loosely by DFT, which in a few left the potential's cell as it was.", "The formation energy leaves out zero-point energy, which matters with so much hydrogen, and in our tests those of compounds rich in N–H bonds lay 0.06 to 0.19 eV per atom below their measured enthalpies.", "The cohesive energy is relative to free atoms, and not to free molecules.", "An organic compound can lie far above the hull and still keep, since its bonds change only over high barriers.", "The groups are judged by their atoms' distances, and leave out bonds to metals.", "A label such as C1 counts that element's sites, in the structure's order.", "The formation energy is relative to graphite, H₂ molecules, N₂ molecules and orthorhombic S₈.", "Our list of phases has no other structure of this formula, so none was compared.", "In a crystal of molecules, the gap in r²SCAN+rVV10 was typically 35 to 45% narrower than by G₀W₀ in our tests."], "values": {"formation_energy_eV_per_atom": 0.015, "energy_above_hull_meV_per_atom": 227, "cohesive_energy_eV_per_atom": 4.7, "band_gap_eV": 2.4, "gap_is_direct": true, "least_direct_gap_eV": 2.4, "density_g_per_cm3": 1.44, "volume_Å3_per_atom": 10.58, "magnetic_order": "none", "covalent_groups_of_non_metals_per_formula_unit": {"C9H10N2S2": 1}, "dimensions_of_bonding": 0, "is_polar": false, "nearest_neighbours_Å": {"H–N": 1.03, "C–H": 1.08, "C–N": 1.29, "C–C": 1.38, "C–S": 1.67}, "neighbours": {"C1, C2, C5, C7 and C8": "1 H at 1.08 to 1.09 Å and 2 C at 1.38 to 1.40 Å (C–C–C 120 to 121°)", "C3": "1 H at 1.09 Å, 1 N at 1.29 Å and 1 C at 1.45 Å (N–C–C 122°)", "C4": "3 C (2 at 1.40 and 1 at 1.45 Å)", "C6": "1 N at 1.34 Å and 2 S at 1.67 and 1.75 Å", "C9": "3 H at 1.09 Å and 1 S at 1.80 Å", "H1": "1 N at 1.03 Å, facing 1 S at 2.37 Å (N–H···S 167°)", "H2, H3, H4, H5, H6, H7, H8, H9 and H10": "1 C at 1.08 to 1.09 Å", "N1": "1 C at 1.29 Å and 1 N at 1.35 Å (C–N–N 115°)", "N2": "1 H at 1.03 Å, 1 C at 1.34 Å and 1 N at 1.35 Å (C–N–N 121°)", "S1": "1 C at 1.67 Å", "S2": "2 C at 1.75 and 1.80 Å (101° apart)"}, "lowest_mixture_of_other_formulas": [{"formula": "C", "share_of_atoms": 0.37}, {"formula": "(NH4)2S", "space_group": "Fm-3m", "share_of_atoms": 0.359, "formation_energy_eV_per_atom": -0.377, "structure_is_from": "OQMD"}, {"formula": "(NH4)2S5", "space_group": "P2_1/c", "share_of_atoms": 0.163, "formation_energy_eV_per_atom": -0.3, "structure_is_from": "the Materials Project"}, {"formula": "CH4", "space_group": "I-43m", "share_of_atoms": 0.109, "formation_energy_eV_per_atom": -0.258, "structure_is_from": "the Materials Project"}], "energy_above_that_mixture_meV_per_atom": 227}, "measured": ["Measured at 295 K: a = 5.909 Å, b = 9.411 Å, c = 10.242 Å, α = 69.93°, β = 80.34° and γ = 78.83° (Acta Crystallographica E, 2006; COD 2208708). The relaxed volume is 6.7% smaller. In the measured cell, the relaxed fractional coordinates put every atom but H within 0.14 Å of its measured place, and every H within 0.29 Å. A measured place of H is often rough, above all where it was found with X-rays, which hardly see H and put it too near the atom that it is bonded to.", "Measured: volume 11.34 Å³/atom (295 K, diffraction)."], "structure": {"cell": {"a": 5.827, "b": 9.235, "c": 9.858, "alpha": 71.23, "beta": 78.11, "gamma": 78.63}, "sites": [["C", "2i", 0.0091, 0.1656, 0.1173], ["C", "2i", 0.033, 0.6937, 0.9863], ["C", "2i", 0.1031, 0.0953, 0.7463], ["C", "2i", 0.1433, 0.9448, 0.8504], ["C", "2i", 0.2282, 0.6599, 0.0585], ["C", "2i", 0.2248, 0.6814, 0.5251], ["C", "2i", 0.3388, 0.9102, 0.9229], ["C", "2i", 0.3812, 0.7686, 0.0264], ["C", "2i", 0.4297, 0.2758, 0.3467], ["H", "2i", 0.0192, 0.3543, 0.58], ["H", "2i", 0.0881, 0.3901, -0.0129], ["H", "2i", 0.1609, 0.1386, 0.173], ["H", "2i", 0.2206, 0.1783, 0.7361], ["H", "2i", 0.2587, 0.5501, 0.1405], ["H", "2i", 0.3149, 0.1935, 0.3516], ["H", "2i", 0.3236, 0.3783, 0.3707], ["H", "2i", 0.4576, 0.9956, 0.8962], ["H", "2i", 0.4621, 0.6929, 0.7596], ["H", "2i", 0.5318, 0.7427, 0.0833], ["N", "2i", 0.0618, 0.8698, 0.3325], ["N", "2i", 0.0802, 0.7246, 0.4246], ["S", "2i", 0.2337, 0.507, 0.6467], ["S", "2i", 0.3884, 0.8248, 0.5155]], "relaxed_in": "r²SCAN+rVV10", "before_relaxation": {"source": "a measured one from the Crystallography Open Database", "space_group": "P-1", "cell": {"a": 5.909, "b": 9.411, "c": 10.242, "alpha": 69.93, "beta": 80.34, "gamma": 78.83}, "sites": [["C", "2i", 0.0127, 0.161, 0.1241], ["C", "2i", 0.0247, 0.7005, 0.9796], ["C", "2i", 0.0993, 0.0958, 0.7424], ["C", "2i", 0.1364, 0.9452, 0.8482], ["C", "2i", 0.2095, 0.6649, 0.0539], ["C", "2i", 0.2242, 0.6783, 0.5265], ["C", "2i", 0.3225, 0.9081, 0.9246], ["C", "2i", 0.3591, 0.7678, 0.0273], ["C", "2i", 0.4359, 0.2785, 0.3436], ["H", "2i", 0.0035, 0.341, 0.576], ["H", "2i", 0.0778, 0.3695, 0.0009], ["H", "2i", 0.138, 0.1388, 0.1755], ["H", "2i", 0.1966, 0.1666, 0.7317], ["H", "2i", 0.2341, 0.5704, 0.1229], ["H", "2i", 0.3346, 0.2118, 0.3402], ["H", "2i", 0.345, 0.3682, 0.3602], ["H", "2i", 0.4244, 0.9781, 0.907], ["H", "2i", 0.4678, 0.6922, 0.7439], ["H", "2i", 0.4855, 0.7435, 0.0782], ["N", "2i", 0.0623, 0.8682, 0.3348], ["N", "2i", 0.0797, 0.7223, 0.4286], ["S", "2i", 0.2386, 0.5045, 0.6444], ["S", "2i", 0.385, 0.8189, 0.518]]}}, "notes_on_the_results": {"notes": ["DFT reaches this structure both by itself and after a learned potential has taken the relaxation's first steps. No distortion of lower symmetry was looked for, except any that an order of spins or orbitals brings, so the crystal may be unstable against one.", "Its volume ends 7% smaller than in the measured structure from which it began. The calculation leaves out thermal and zero-point expansion.", "The strongest bonds, judged by their lengths, form separate C₉H₁₀N₂S₂ groups, and the shortest contact between those is H–H at 2.16 Å. Between atoms other than H it is C–N at 3.34 Å.", "No moments survive from a start with parallel spins.", "The band gap is direct, at Γ."]}, "run_times": {"relaxation_and_ground_state": ["The learned potential PET-MAD, first guess at the structure, which DFT may not use (46 atoms): 37 s on 4 vCPUs (AMD EPYC).", "r²SCAN+rVV10 single point, 2 runs (46 atoms, 24 k-points, spin-polarised): 7 to 9 s each on 16 vCPUs (AMD EPYC).", "r²SCAN+rVV10 relaxation, 5 runs (46 atoms): from 8 s (24 k-points, 2 steps) to 38 s (24 k-points, 16 steps) on 16 vCPUs, summing to 2.1 min.", "r²SCAN+rVV10 single point with band energies, 3 runs (46 atoms, 24 k-points): from 6 s (bands at 22 k-points) to 13 s (bands at 109 k-points) on 16 vCPUs (AMD EPYC), summing to 26 s.", "Together these used 48 vCPU-minutes."]}}